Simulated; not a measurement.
{"formula": "HfCoCuAl", "space_group": "P-3m1", "property": "electric field gradients and quadrupole couplings", "method": {"name": "r²SCAN", "program": "dft", "known_error": "In our tests on 74 crystals, none a known magnet or with a U, 83 quadrupole couplings lay typically 10% from the measured ones, but small ones can be far off, and in four salts with nearly degenerate d orbitals Fe's Mössbauer splittings were mostly 1.6 to 3 times too large."}, "notes": ["The gradients are for atoms at rest. Vzz is the tensor's principal value of largest size. A coupling is the size of eQVzz/h, for the isotope's tabulated quadrupole moment Q (Stone, IAEA, INDC(NDS)-0833, 2021). A site's number counts its element's sites in the structure's order.", "Spin–orbit coupling is left out, which can move the gradients at and beside Hf. In our tests it moved some heavy elements' by next to nothing, and Bi's in Bi₂Se₃ by over half.", "At Hf, Co, Al1 and Al2, a coarser mesh of k-points may change the gradient by up to a quarter, or by 0.04 × 10²¹ V/m² where it is small.", "The gradients are those of the magnetic state, whose order, uneven filling of the orbitals or slight distortion can give a site a gradient or an asymmetry that the structure's symmetry forbids. Where it makes a site's atoms differ, the largest is given. An NQR line leaves out the hyperfine field of that order, which would split it.", "The remaining notes are on the crystal's structure and ground state.", "r²SCAN puts the magnetic metals Cr, Fe and Co too low in energy beside many of their compounds, so one that has been made can seem unstable, most of all where that element is among its competing phases.", "r²SCAN can give a metal moments that are too large, or that the real one lacks, and can choose the wrong order."], "structure": {"cell": {"a": 4.129, "c": 7.951}, "sites": [["Hf", "2d", "1/3", "2/3", 0.2349], ["Co", "2d", "1/3", "2/3", 0.9071], ["Cu", "2d", "1/3", "2/3", 0.5836], ["Al", "1a", 0, 0, 0], ["Al", "1b", 0, 0, 0.5]], "relaxed_in": "r²SCAN", "starting_structure": "a calculated one from the Open Quantum Materials Database"}, "values": {"sites": {"Hf": {"Vzz_1e21_V_per_m2": -11.0, "asymmetry": 0.08, "isotope": "177Hf", "quadrupole_coupling_size_MHz": 895, "highest_NQR_line_MHz": 192}, "Co": {"Vzz_1e21_V_per_m2": -3.66, "asymmetry": 0.25, "isotope": "59Co", "quadrupole_coupling_size_MHz": 37.2, "highest_NQR_line_MHz": 7.92}, "Cu": {"Vzz_1e21_V_per_m2": -2.58, "asymmetry": 0.07, "Vzz_axis": "along c (towards a neighbouring Co)", "isotope": "63Cu", "quadrupole_coupling_size_MHz": 13.7, "highest_NQR_line_MHz": 6.87}, "Al1": {"Vzz_1e21_V_per_m2": 2.98, "asymmetry": 0.05, "isotope": "27Al", "quadrupole_coupling_size_MHz": 10.6, "highest_NQR_line_MHz": 3.17}, "Al2": {"Vzz_1e21_V_per_m2": 4.41, "asymmetry": 0.01, "isotope": "27Al", "quadrupole_coupling_size_MHz": 15.6, "highest_NQR_line_MHz": 4.69}}}, "ground_state": {"method": "r²SCAN", "program": "dft", "energy_above_hull_meV_per_atom": 87, "magnetic_order": "antiferromagnetic"}, "notes_on_the_results": {"notes": ["Among the atoms of Cu, Vzz lies along 2 different directions.", "By Löwdin's projections, Cu's d orbitals hold 9.66 electrons, and dxy + dx²−y² − (dxz + dyz)/2 − dz² is +0.01, with z along the axis of Vzz. These counts move charge from anions to cations, so they compare only between sites with like neighbours, and to about 0.03 electron. A positive imbalance makes Vzz more positive, but uneven p orbitals, which aren't counted, often outweigh it."]}, "run_times": {"this_property": ["r²SCAN single point with electric field gradients, 3 runs (32 atoms, spin-polarised): from 1.9 min (120 k-points) to 3.9 min (240 k-points) on 16 vCPUs (AMD EPYC), summing to 8.8 min.", "r²SCAN single point (32 atoms, 288 k-points, spin-polarised): 6.9 min on 16 vCPUs (AMD EPYC).", "Together these used 4.2 vCPU-hours."]}}